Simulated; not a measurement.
{"formula": "Ba3Pd2Zn4", "space_group": "C2/m", "property": "orbital make-up of the electronic states", "method": {"name": "r²SCAN, with Löwdin's projections of the states", "program": "our DFT code", "known_error": "In our tests on 61 crystals, our DFT code and VASP agreed within 0.05 eV on a centre and 1 point on a share nine times in ten, but another choice of orbitals often changes a share by 10 to 60% of itself, and typically moves a centre by 0.1 eV, or by 0.3 for an early metal's d and 0.7 for a metal's p."}, "notes": ["Our DFT code projects the states on free atoms' orbitals, made orthogonal by Löwdin's method, and our own script averages over energy, so counts and shares are approximate.", "A shell's centre is the mean energy of the middle 80% of its filled states, over all its element's atoms, and its marks are the means around their 10% and 90% points. Its count includes its share of the bonds, so a formally empty shell has one too.", "In our tests against measurement (in arXiv:1505.05245 and arXiv:2007.11150), r²SCAN put the d states of Zn and Cd 1.6 to 3.2 eV too high.", "Energies are from the Fermi level, and states are counted down to −12 eV, or −17 for Ba 5p and Zn 3d. A shell may have gaps between its marks, so its centre is a mean and needn't be a level. Weight in a distant band can pull a mark far out, and the centre too.", "Densities of states are of both spins, and are converged to about 5%, except beside narrow peaks and in dips. Those at the Fermi level are averaged over about 0.1 eV, so beside a steep edge they take in its tail.", "The empty d shell of Ba is projected on for the shares, and not for the counts.", "The d shell of Ba is wide enough to take in part of the neighbours' states, so its weight at the Fermi level can be too high.", "These states are calculated without spin–orbit coupling, which would split Ba 5p."], "caution": "Some of these results are doubtful; see the notes after them.", "structure": {"cell": {"a": 11.888, "b": 4.355, "c": 9.873, "beta": 110.95}, "sites": [["Ba", "2a", 0, 0, 0], ["Ba", "4i", 0.3932, 0, 0.3162], ["Pd", "4i", 0.3256, 0, 0.7042], ["Zn", "4i", 0.1663, 0, 0.4365], ["Zn", "4i", 0.2713, 0, 0.9384]], "relaxed_in": "r²SCAN", "starting_structure": "a calculated one from the Alexandria database"}, "values": {"filled_shells": {"Ba 5p": {"electrons_per_atom": 6.0, "centre_eV": -14.01, "lower_mark_eV": -14.4, "upper_mark_eV": -13.7}, "Pd 4d": {"electrons_per_atom": 9.7, "centre_eV": -2.85, "lower_mark_eV": -3.8, "upper_mark_eV": -2.2}, "Zn 3d": {"electrons_per_atom": 10.0, "centre_eV": -7.36, "lower_mark_eV": -7.7, "upper_mark_eV": -7.1}}, "states_at_the_fermi_level_per_eV_per_atom": 0.57, "mean_states_per_eV_per_atom_in_ranges_from_the_fermi_level": {"−1.5 to 0 eV": 0.42, "−0.3 to 0 eV": 0.56, "0 to 0.3 eV": 0.61, "0 to 1.5 eV": 0.72}, "shares_at_the_fermi_level_percent": {"Ba 5d": 51, "Pd 4d": 5, "the rest": 44}, "states_at_the_fermi_level_per_eV_per_atom_of_its_element": {"Ba 5d": 0.88, "Pd 4d": 0.12, "Zn 3d": 0.006}}, "ground_state": {"method": "r²SCAN", "program": "our DFT code", "energy_above_hull_meV_per_atom": 46, "magnetic_order": "none"}, "notes_on_the_results": {"notes": ["Within 1.5 eV of the Fermi level the density of states, per eV and atom and averaged over about 0.1 eV, is highest (0.86) at the upper end of that range. Within 1.5 eV of the Fermi level it is lowest (0.28) at −1.25 eV.", "The rest of the states lies in shells that aren't named, such as most elements' outer s, or in no orbital, as between the atoms. At the Fermi level it is so large that the named shells are a poor description. Most metals' empty p shells aren't projected on, so their neighbours' counts and shares take in part of that weight.", "The remaining notes are on the crystal's structure and ground state.", "Another structure of this formula, one from Alexandria in space group C2/m too but with its atoms arranged differently, lies 11 meV per atom below the crystal."]}, "run_times": {"this_property": ["Our DFT code, r²SCAN single point with density of states, 2 runs (9 atoms, 9×9×9 k-mesh, 17×17×17 k-mesh for the density of states): 2.8 to 4.5 min each on 16 vCPUs (Intel Xeon).", "Of these, the runs added for the analysis of the shells (methods run: r²SCAN) used 72 vCPU-minutes.", "Of these, the runs added for the analysis of the Fermi level (methods run: r²SCAN) used 45 vCPU-minutes.", "A calculation may also rest on runs that weren't added for it."]}}